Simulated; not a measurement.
{"formula": "BiAuTe2", "space_group": "R-3m", "property": "effective masses", "method": {"name": "r²SCAN+rVV10 without spin–orbit coupling or phonons, as the bare bands' conductivity masses, averaged over each edge's carriers at 300 K", "program": "The DFT code and BoltzTraP2 26.3.1", "known_error": "In our tests on two lead chalcogenides, of whose gaps spin–orbit coupling takes much, masses without it were about four times the measured ones or more."}, "notes": ["A carrier's mass is the harmonic mean over directions.", "The distance to the next band is the least at one k-point, among the states within 0.1 eV of the edge.", "Coordinates of k are in the reciprocal axes of the conventional cell.", "The remaining notes are on the crystal's structure and ground state.", "The ground state's two gaps alone don't show whether spin–orbit coupling has inverted the bands.", "Without spin–orbit coupling, the gap in r²SCAN+rVV10 of a compound of Pb, Bi or Po can be far wider than the real one, as it is in PbTe and Bi₂Te₃.", "With spin–orbit coupling a gap in r²SCAN+rVV10 is usually too narrow, unless the bands are inverted, so it needn't be nearer the real one than the gap without."], "caution": "Some of these results are doubtful; see the notes after them.", "values": {"electron_mass_mₑ": 0.22, "electron_masses_by_direction_mₑ": {"in the ab plane": 0.2, "along c": 0.26}, "electron_density_of_states_mass_mₑ": 1.0, "effective_density_of_conduction_states_at_300_K_per_cm3": 2.7e+19, "conduction_bottom_at": "near k = (0.26, 0, 0.33)", "distance_to_the_next_conduction_band_eV": 0.73, "hole_mass_mₑ": 0.66, "hole_masses_by_direction_mₑ": {"in the ab plane": 0.87, "along c": 0.45}, "hole_density_of_states_mass_mₑ": 3.3, "effective_density_of_valence_states_at_300_K_per_cm3": 1.5e+20, "valence_top_at": "near k = (0.14, 0.14, 1.5)", "distance_to_the_next_valence_band_eV": 0.11}, "structure": {"cell": {"a": 4.568, "c": 25.364}, "sites": [["Bi", "3a", 0, 0, 0], ["Au", "3b", 0, 0, 0.5], ["Te", "6c", 0, 0, 0.3995]], "relaxed_in": "r²SCAN+rVV10", "starting_structure": "a calculated one from the Alexandria database"}, "ground_state": {"method": "r²SCAN+rVV10", "program": "dft", "energy_above_hull_meV_per_atom": 196, "magnetic_order": "none"}, "notes_on_the_results": {"notes": ["Spin–orbit coupling, which is left out, takes much of HSE06's gap, so the real masses may be far from these, and even several times lighter.", "HSE06 puts the conduction bottom at zone-boundary point k = (0, 0, 1.5), so the electrons' masses may differ from these.", "With spin–orbit coupling the conduction bottom is at Γ, so the electrons' masses may differ from these.", "The remaining notes are on the crystal's structure and ground state.", "Another structure of this formula, one built by analogy in space group R-3m too but with its atoms arranged differently, lies 98 meV per atom below the crystal."]}, "run_times": {"this_property": ["r²SCAN+rVV10 single point with band energies, 4 runs (4 atoms, 64 k-points): from 5 s (bands at 2 k-points) to 23 s (bands at 243 k-points) on 4 vCPUs (Intel Xeon), summing to 59 s.", "r²SCAN+rVV10 single point with band energies, 3 runs (4 atoms, 64 k-points): from 10 s (bands at 279 k-points) to 11 s (bands at 320 k-points) on 16 vCPUs (Intel Xeon), summing to 32 s.", "BoltzTraP2, band interpolation and Boltzmann transport (4 atoms, 3 bands, 784 irreducible k-points): 25 s on 4 vCPUs (AMD EPYC).", "Together these used 14 vCPU-minutes."]}}